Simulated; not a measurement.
{"what": "The passage of one Sc atom through graphene with a divacancy rebuilt as three pentagons and three heptagons.", "series": ["Metals through graphene with a divacancy rebuilt as three pentagons and three heptagons (the metal changes)", "Sc through openings in graphene (the opening changes)"], "method": "Plane-wave PAW DFT in our DFT code, with a smooth cutoff about 390 eV, Gaussian smearing of 0.05 eV, a dipole correction and a search for lower electronic states at each minimum and top. Structures, and every value that names no other method, are from r²SCAN+rVV10 on a shifted 2×2 k-mesh, at its own lattice constant. The values of HSE06+rVV10, rev-vdW-DF2, RPBE are single points at those structures, and not their own minima or saddles. HSE06's rVV10 has our DFT code's own fitted damping. RPBE has no dispersion. Each value under energies includes the change that r²SCAN+rVV10 gave on a shifted 4×4 k-mesh. The periodic cell is neutral, with one guest, and the sheet free-standing, with no substrate, metal film or field. Energies are static, with no zero-point or thermal terms, and with collinear spin and no spin–orbit coupling.", "search": "The learned potential PET-MAD-S 1.6 proposed the structures: it dropped the atom on up to ten spots of each face (or of one, where they're alike) and put it at 16 random places in the sheet, all within 2.3 Å of the defect's middle, and relaxed 15 ways through, of which 1 had its minima relaxed in DFT. The minima and tops given here were then relaxed in r²SCAN+rVV10, with every atom free and the cell fixed, the tops by a climbing elastic band. The atom was also dropped into the widest channel in r²SCAN+rVV10 itself. The path is the lowest over all those hops, which may be joined through copies by symmetry. Hops that looked far lower than the highest weren't climbed. No path was tried on which the atom stays behind in place of one of the sheet's, so a lower route may exist.", "lab_check": "The barriers are unchecked, as we found no measured one for a metal's passage through a known opening. Against related measurements, mostly on supported sheets or bulk crystals, r²SCAN+rVV10 missed two of our marks. Taking a top under the free atom's energy plus 0.3 eV as passable, it gave 4 of 5 reported outcomes (3 of them inferred with DFT's help), but not the only one that was blocked, Au at bilayer silica. For K on graphene it gave a binding 46% (0.46 eV) stronger, and a height just over 7% lower, than those on graphite, against marks of 25% and 7%. It met our marks on 6 bond lengths in graphene's holes (1.2% off on average; 4 are EXAFS fits of N-doped carbon powders) and on adatoms' sites and magnetism (5 of 6 right, but not Co's site).", "known_errors": "The search can miss a lower path or minimum. A second one, with other random starts and twice the effort, moved 5 of 58 random cases' barriers by over 0.1 eV: one down by 0.4 eV (53%), and four up by 8 to 14%. Another learned potential led DFT to a barrier over 0.1 eV lower in 2 of 27 (by 4 to 5%), and to such a deeper minimum in 1 of 28 (by 7% of its binding). Cells about twice as large moved 10 barriers by 0.05 eV on average (1.5% of their mean, but 45% of the smallest), and their binding energies by up to 7%, though the cases that depend most on the k-mesh weren't among them. In 4 cases VASP, on the same structures, differed by up to 0.02 eV in the barrier (at most 8%) and up to 0.13 eV in the binding energy (29% of that one).", "definitions": "A minimum counts if the guest has pulled none of the sheet's atoms from its place and lies within 3.1 Å of the defect's axis, or else only where no other was found. A landing is the lowest such one that an atom dropped from that side relaxed into, which can lie within the sheet, or at which the proposed paths stopped at over 0.5 Å from the middle on that side, if the way from there has the same top. A barrier is the path's top over that landing, so it leaves out the energy to get away again afterwards. The binding energy is the free atom's and the empty sheet's, less that of the deepest minimum that counts, which needn't lie on the path. A height is over the sheet's middle plane, as that lies about the atom. The solid metal is hcp Sc.", "empty_sheet": {"cell": "C70", "unstrained_lattice_constant_A": 2.455, "faces_are_alike": true, "widest_straight_channel_radius_to_the_nuclei_A": 1.59, "buckling_A": 0.01, "cell_moment_muB": {"r²SCAN+rVV10": 0.0, "HSE06+rVV10": 0.0, "rev-vdW-DF2": 0.0, "RPBE": 0.0}, "about_the_moments": "On the finer k-mesh r²SCAN+rVV10 gives the cell 0.72 μB, so these moments, and the splitting of any levels, come partly from the coarser one.", "work_function_of_the_upper_face_eV": 4.74, "about": "This is the lowest form that was found from starts near the plain cut. One whose atoms have hopped to other sites could be lower."}, "free_atom_moment_muB": {"r²SCAN+rVV10": 1.0, "HSE06+rVV10": 1.0, "rev-vdW-DF2": 1.0, "RPBE": 1.0}, "energies": {"barrier_from_above_eV": {"r²SCAN+rVV10": 5.09, "HSE06+rVV10": 5.37, "rev-vdW-DF2": 5.02, "RPBE": 4.99}, "binding_energy_eV": {"r²SCAN+rVV10": 3.86, "HSE06+rVV10": 3.76, "rev-vdW-DF2": 3.65, "RPBE": 2.99}, "top_over_the_free_atom_eV": {"r²SCAN+rVV10": 1.23, "HSE06+rVV10": 1.61, "rev-vdW-DF2": 1.37, "RPBE": 2.0}, "deepest_minimum_over_the_solid_metal_eV": {"r²SCAN+rVV10": 0.34}, "top_over_the_solid_metal_eV": {"r²SCAN+rVV10": 5.43}, "deepest_minimum_over_an_adatom_on_the_perfect_sheet_eV": {"r²SCAN+rVV10": -2.3, "HSE06+rVV10": -2.57, "rev-vdW-DF2": -2.1, "RPBE": -2.13}, "top_over_an_adatom_on_the_perfect_sheet_eV": {"r²SCAN+rVV10": 2.79, "HSE06+rVV10": 2.8, "rev-vdW-DF2": 2.92, "RPBE": 2.85}}, "agreement": {"barrier_from_above": "The 4 functionals span 0.38 eV (7% of r²SCAN+rVV10's value), and agree on the sign.", "binding_energy": "The 4 functionals span 0.87 eV (23% of r²SCAN+rVV10's value), and agree on the sign.", "top_over_the_free_atom": "The 4 functionals span 0.77 eV (63% of r²SCAN+rVV10's value), and agree on the sign."}, "rates": {"about": "log₁₀ of the passages a second of an atom at the upper landing, by Arrhenius's law with an assumed, and not calculated, attempt frequency of 10¹³ per second. It leaves out getting away on the far side, and the atom's leaving by easier ways.", "at_100_C": {"r²SCAN+rVV10": -55.7, "HSE06+rVV10": -59.5, "rev-vdW-DF2": -54.8, "RPBE": -54.4, "spread_in_decades": 5.1}, "at_400_C": {"r²SCAN+rVV10": -25.1, "HSE06+rVV10": -27.2, "rev-vdW-DF2": -24.6, "RPBE": -24.4, "spread_in_decades": 2.8}}, "landing_from_above": {"height_A": 1.56, "nearest_neighbours_A": {"C": [2.26, 2.26, 2.3, 2.3, 2.38, 2.44, 2.44]}, "guest_hirshfeld_moment_muB": 0.35, "guest_bader_charge_e": 1.56, "largest_move_of_a_sheet_atom_A": 0.09, "cell_moment_muB": {"r²SCAN+rVV10": 1.0, "HSE06+rVV10": 1.0, "rev-vdW-DF2": 0.89, "RPBE": 0.99}, "work_function_of_the_upper_face_eV": 3.22}, "top_of_the_path": {"height_A": -0.2, "nearest_neighbours_A": {"C": [1.97, 2.11, 2.2, 2.23, 2.45, 2.61]}, "guest_hirshfeld_moment_muB": 0.01, "guest_bader_charge_e": 1.76, "sheet_bonds_opened": ["C–C from 1.52 to 3.09 Å", "C–C from 1.49 to 3.57 Å"], "largest_move_of_a_sheet_atom_A": 2.0, "cell_moment_muB": {"r²SCAN+rVV10": 0.03, "HSE06+rVV10": 1.0, "rev-vdW-DF2": 0.0, "RPBE": 0.0}, "about_the_moments": "On the finer k-mesh r²SCAN+rVV10 gives the cell 0.75 μB, so these moments, and the splitting of any levels, come partly from the coarser one.", "work_function_of_the_upper_face_eV": 4.67, "energy_of_bending_the_sheet_alone_eV": 9.58}, "path": {"about": "From above to below, in r²SCAN+rVV10, without the finer mesh. Energies count from the landing from above, and the images' include the smearing's entropy.", "steps": [{"minimum_eV": 0.0, "height_A": 1.56, "nearest_neighbours_A": {"C": [2.26, 2.26, 2.3, 2.3, 2.38, 2.44, 2.44]}}, {"hop": "climbed", "top_eV": 5.15, "images_height_A": [1.56, 1.61, 1.28, 1.12, -0.2, -1.07, -1.34, -1.58, -1.56], "images_eV": [0.0, 0.76, 3.45, 3.61, 5.14, 4.14, 2.87, 0.23, 0.0], "images_cell_moment_muB": [1.0, 1.0, 0.0, 0.0, 0.0, 1.0, 1.0, 1.0, 1.0]}, {"minimum_eV": 0.0, "height_A": -1.56, "nearest_neighbours_A": {"C": [2.26, 2.26, 2.3, 2.3, 2.38, 2.44, 2.44]}}], "crosses_this_far_from_the_axis_A": 0.9}, "structures": {"about": "Cartesian positions in Å, from r²SCAN+rVV10, of the guest and of 24 of the sheet's atoms about its way.", "cell": [[14.728, 0.0, 0.0], [-7.364, 12.755, 0.0], [0.0, 0.0, 14.0]], "empty": ["C -1.27 3.60 0.00", "C -0.17 2.70 0.00", "C 2.36 -2.65 0.00", "C 3.62 -3.43 0.00", "C 2.42 -1.20 0.00", "C 2.42 1.20 0.00", "C 3.75 0.69 0.00", "C 1.12 3.37 0.00", "C 2.36 2.65 0.00", "C 3.75 -0.70 0.00", "C -3.47 0.72 0.00", "C -2.48 -2.90 0.00", "C -1.27 -3.59 0.00", "C -3.48 -0.72 0.00", "C -2.25 -1.50 0.00", "C -2.25 1.50 0.00", "C -2.48 2.90 0.00", "C 1.16 -4.84 0.00", "C -0.17 -2.70 0.00", "C 1.12 -3.37 0.00", "C 0.00 0.00 0.00", "C 1.49 0.00 0.00", "C -0.74 1.29 0.00", "C -0.74 -1.29 0.00"], "landing_from_above": ["Sc 0.88 -1.53 1.51", "C -1.27 3.60 0.03", "C -0.17 2.70 0.02", "C 2.37 -2.66 -0.06", "C 3.63 -3.44 0.00", "C 2.44 -1.19 -0.09", "C 2.45 1.22 -0.02", "C 3.77 0.71 -0.02", "C 1.12 3.37 0.01", "C 2.37 2.66 0.00", "C 3.77 -0.68 -0.03", "C -3.48 0.72 0.01", "C -2.49 -2.91 -0.02", "C -1.30 -3.61 -0.03", "C -3.49 -0.72 0.00", "C -2.28 -1.51 -0.02", "C -2.26 1.50 0.02", "C -2.48 2.90 0.03", "C 1.16 -4.86 0.00", "C -0.19 -2.71 -0.09", "C 1.12 -3.38 -0.06", "C -0.01 0.02 -0.07", "C 1.50 0.02 -0.07", "C -0.75 1.30 0.02", "C -0.77 -1.29 -0.07"], "top_of_the_path": ["Sc 0.34 -0.85 -0.45", "C -1.27 3.60 0.02", "C -0.20 2.73 -0.31", "C 2.44 -2.69 0.43", "C 3.68 -3.46 0.36", "C 2.56 -1.22 0.51", "C 2.55 1.19 0.36", "C 3.88 0.68 0.32", "C 1.14 3.33 -0.14", "C 2.40 2.63 0.08", "C 3.88 -0.71 0.39", "C -3.55 0.74 -0.28", "C -2.44 -2.90 -0.52", "C -1.21 -3.59 -0.21", "C -3.64 -0.71 -0.47", "C -2.49 -1.50 -0.86", "C -2.36 1.57 -0.22", "C -2.50 2.92 0.07", "C 1.22 -4.92 0.25", "C -0.04 -2.86 0.07", "C 1.19 -3.49 0.29", "C -1.01 0.45 -1.66", "C 1.72 0.06 0.61", "C -0.91 1.43 -0.61", "C -1.57 -0.70 -1.53"]}, "run_times": ["relaxation with r²SCAN+rVV10 in our DFT code (2 atoms): 4 s on 8 vCPUs (AMD EPYC).", "starting structures, relaxed by the learned potential PET-MAD-S 1.6 (70 atoms): 69 s on 4 vCPUs (AMD EPYC).", "r²SCAN+rVV10 relaxations in our DFT code, with searches for lower electronic states, 8 runs (70 to 71 atoms): 52 to 2,067 s each on 16 vCPUs (AMD EPYC, AMD EPYC 9755, Intel Xeon).", "a search for resting places and paths, by the learned potential PET-MAD-S 1.6 (71 atoms): 497 s on 8 vCPUs (AMD EPYC).", "r²SCAN+rVV10 climbing elastic band in our DFT code, with a search for lower electronic states at its top (71 atoms): 1,696 s on 16 vCPUs (AMD EPYC 9755).", "single points in our DFT code, with searches for lower electronic states, by r²SCAN+rVV10, rev-vdW-DF2, RPBE, 4 runs (1 to 71 atoms): 55 to 624 s each on 16 vCPUs (AMD EPYC, Intel Xeon).", "HSE06+rVV10 single point in our DFT code, started from r²SCAN+rVV10's, with searches for lower electronic states, 2 runs (71 atoms): 28 to 44 s each on one H100.", "single points in our DFT code, with searches for lower electronic states, by r²SCAN+rVV10 (70 atoms): 403 s on 16 vCPUs (Intel Xeon).", "HSE06+rVV10 single point in our DFT code, started from r²SCAN+rVV10's, with searches for lower electronic states, 2 runs (1 to 70 atoms): 20 to 21 s each on one H200.", "r²SCAN+rVV10 relaxation of the solid metal in our DFT code (2 atoms): 44 s on 8 vCPUs (AMD EPYC)."]}